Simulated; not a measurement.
{"film": "amorphous Ga–Zn oxide (Ga:Zn = 1:5)", "defect": "a doubly ionised oxygen vacancy", "series": "Oxygen vacancies in whole cells of amorphous In–Ga–Zn oxides, from film to film", "method": "Plane-wave PAW DFT in our DFT code, at the one k-point (¼, ¼, ¼) and at the film's own fixed lattice. r²SCAN found the structures, with the middle of a smooth cutoff at 330 eV in the searches and then at 540 eV. HSE06, DD-PBE0 and HISS are single points at those structures, at 510 eV. DD-PBE0 has 1/ε∞ = 0.288 of exact exchange, by the film's calculated ε∞, and HISS is a double range-separated hybrid. An even number of electrons was relaxed without spin, and then tested for a lower magnetic state in r²SCAN, but not in the hybrids. \"HSE06, relaxed\" has each structure converged again in HSE06. The search alone was at the k-point (½, ½, ½). A site is named by the metals about its O in the perfect film. A vacancy's site is the O's place that is left over when all O are matched to those by the least movement. The vacancy was relaxed at every O, and again with each near O halfway into it. Further starts came from a learned potential, which relaxed nine hard shakes at every O, and annealed the 16 lowest sites for 16 ps at up to 900 K. The neutral vacancy was relaxed at every O and about the lowest ionised forms, with metals drawn together, but had no anneal of its own, which may raise the level. A neutral form counts only if it keeps its electrons, though one that gives them to the conduction band may lie lower. A minimum or a hop wasn't kept if its atoms that move over 0.5 Å (16 or more, for a neutral form) form a chain across the cell, and so join their own images. A glass can relax for good when it's disturbed. So at low or limiting minima the defect was undone and the film relaxed, and any gain of over 0.05 eV was added back there, and at each minimum that is nearer to that film than to the first. That test can miss a gain, so a low site may still owe some of its depth to one. It can also find a gain that a form hadn't taken, which puts that form too high. A vacancy's O was put back in its own place and in other holes, 24 of them for the lowest sites. A minimum's chain across the cell was counted from the first film. But once the search had ended, up to two refused minima of charge +2 were tested further, if they lay over 0.05 eV under the lowest and had no chain as counted from a film that had relaxed for good. Each was kept if it stayed that low after more tests for a gain, and also after allowing for its change against plain vacancies in a cell four times as large. A gain that those tests found was also added back at any kept minimum that is nearer to its film than to every earlier one. The table's energies are r²SCAN single points at 540 eV on the search's structures. An O's lowest minimum may also be one that the search for hops came upon, and the low sites were searched hardest. The cell's lowest were relaxed again at 540 eV. A linear fit of ours, of the hybrids' energies to interatomic distances, then picked any further minima of charge +2 that a hybrid might put under the lowest, and up to three of those were converged too. One was passed over if it lay in another relaxed film, or if its own or a neighbour's undoing showed a gain in r²SCAN, or by that fit one of over half its depth in a hybrid. No value is the fit's. A formation energy has the Fermi level at the same method's conduction edge, with the atoms at rest, counts O from ½O₂ and H from ½H₂, and has Kumagai and Oba's correction for a charge's images, as the mean over the cell's converged structures at that charge. The level is the Fermi level at which the lowest forms that were found at the two charges tie, wherever they lie in the cell. It's counted from that edge, so one in the gap is negative. Lengths, charges and harmonic wavenumbers are r²SCAN's. In, Ga and Zn count as bonded to O within 2.65, 2.35 and 2.5 Å, and to H within 2.45, 2.2 and 2.25. A bond to O is broken or made if it passes that by 0.15 Å on both sides.", "film's_making": "The film is modelled by 7 cubic, periodic and stoichiometric cells of 150 atoms, with no surface and no hydrogen of their own. A learned potential cooled each from a melt, at 30 K/ps from 1,900 to 700 K, at no pressure. Most compositions were cooled more slowly, but those like this one then tend to crystallise. 1 more of this film's cells was dropped for beginning to crystallise. r²SCAN relaxed the cells to zero pressure, though a cube keeps a shear stress of about 1 GPa, and aged them: it put a vacancy (neutral, and +2) or a proton at each O, or a hydride beside each metal atom, relaxed, undid that and relaxed again, and kept any form that was over 0.04 eV lower with no O–O or metal–metal bond. A wider search can still find lower ones. A sputtered or ALD film isn't made so, and its structure may differ.", "known_errors": "In six cells of different compositions, r²SCAN's search for the ionised vacancy went on with more starts at every O, about 65% more hops and a longer anneal at 1,000 K, which lowered the lowest site in two, by 0.05 and 0.15 eV (2 and 10% of the long-range barrier). None of those cells was of lowered density. A minimum that is nearer to several relaxed films than to the first takes the greatest of their gains, which may be too much. At the search's own sites every method takes r²SCAN's gain, which the lowest has in about a third of the cells. Some of a site's depth in a hybrid may be a gain of the film's that r²SCAN lacks. The remaining tests were of defects at single sites in such films. Forms in five compositions were relaxed again in cells eight times as large, in r²SCAN at the lower cutoff and with no new search. Some bare vacancies then gave their electrons to the band, and fell by 0.4 to 1.5 eV (30% of r²SCAN's gap or more), so the small cell can hold forms that a film wouldn't. They were all three neutral ones whose filled level lay within 0.3 eV of the conduction edge, three of 13 from there to 0.7, and seven of nine at +1 within 0.6, but none of 13 deeper forms. With electrons kept at the defect, 39 levels moved by 0.05 eV (root mean square; 4% of that gap), and 81 formation energies by 0.06, but 20 others, in which more than five atoms move over 0.5 Å, by 0.18 (15%). At the same structures, 16 r²SCAN levels differed in VASP by 0.04 eV, and 40 formation energies by 0.07 (root mean squares; 3 and 5% of the gap). From each method's conduction edge, 29 levels lay on average 0.57 eV higher in r²SCAN than in the RPA with G₀W₀'s edge, and 0.40 higher in HSE06 (19 and 14% of G₀W₀'s gap). DD-PBE0's and HISS's differed from the RPA's by 2 and 5% of it (root mean squares), though their gaps are 17% wider.", "lab_check": "We found no measured thermodynamic level or formation energy of this defect in an amorphous film, so those and their trends with composition are unchecked. In crystalline ZnO, each method makes the vacancy deep, with no stable +1 charge, as is observed. Its filled level's depth there was 32% (1.0 eV) less than its absorption peak's energy in HSE06, which misses our bar of 0.8 eV, and 9 to 11% less in DD-PBE0 and HISS. With no bar set, 53 neutral vacancies' filled levels in amorphous InGaZnO₄ were compared with the mean optical depths of states in two sorts of transistor, which were put down to vacancies only by comparison with DFT. On average HSE06's were 17 and 31% too shallow, DD-PBE0's 36 and 13% too deep, and HISS's within 15%. HSE06's gap of amorphous InGaZnO₄ is 21% under measured ones, and DD-PBE0's and HISS's are 8 to 9% over.", "cell": {"name": "cell 4", "atoms": "Ga12 Zn60 O78", "side_Å": 12.46, "film's_density_g/cm³": 5.27, "defects_per_cm³": "5e+20"}, "table_in_r²SCAN": {"columns": "the O that was taken out and its metals; after a plain relaxation, the O whose place is vacant, the furthest move of an atom in Å and the energy; and the energy of the lowest minimum that was found with the first O's place vacant. Energies are in eV, over the table's lowest.", "rows": ["72 Zn4 72 0.8 1.22 0.81", "73 GaZn2 73 0.9 2.06 2.06", "74 GaZn2 74 0.7 1.12 1.08", "75 GaZn3 75 0.6 2.21 2.01", "76 Zn4 76 0.7 1.40 1.23", "77 Zn4 77 1.0 0.98 0.83", "78 Ga2Zn 78 1.2 1.51 1.40", "79 Zn4 86 2.4 0.43 none", "80 Zn4 80 1.2 1.44 1.31", "81 Ga2Zn 81 0.7 1.81 1.39", "82 Zn4 82 0.8 1.42 1.42", "83 Zn4 83 0.8 1.65 1.23", "84 Zn4 84 0.8 0.95 0.88", "85 GaZn3 85 1.2 1.51 1.48", "86 Zn4 86 0.9 0.43 0.07", "87 Zn4 87 1.0 1.10 0.53", "88 Zn4 88 0.6 0.91 0.75", "89 Ga2Zn2 89 1.1 1.42 1.42", "90 GaZn2 90 0.7 1.64 1.56", "91 GaZn3 91 1.4 1.57 1.57", "92 Ga2Zn 92 0.7 2.66 1.62", "93 Zn4 93 0.6 1.99 1.93", "94 Zn4 94 1.0 2.17 2.17", "95 GaZn2 95 0.8 2.26 1.48", "96 Ga2Zn 96 0.7 2.40 2.40", "97 Zn4 97 0.9 0.69 0.66", "98 GaZn2 98 0.9 1.39 1.39", "99 Zn4 99 0.4 1.95 1.49", "100 Ga2Zn 100 0.8 2.57 2.57", "101 Zn4 104 2.0 0.96 none", "102 GaZn3 102 1.0 1.19 1.19", "103 Zn4 103 0.7 2.10 1.64", "104 GaZn3 104 0.6 1.06 0.96", "105 Zn4 105 0.8 1.09 1.09", "106 GaZn3 106 1.2 0.87 0.87", "107 Zn3 107 1.3 0.66 0.47", "108 Zn4 108 1.2 1.61 1.61", "109 GaZn2 109 0.8 1.82 1.74", "110 GaZn2 110 1.1 1.89 1.89", "111 GaZn3 111 1.3 1.36 1.36", "112 Zn4 112 0.5 1.24 1.05", "113 GaZn3 113 1.3 1.89 1.89", "114 GaZn3 114 1.1 0.96 0.93", "115 GaZn2 115 0.6 1.57 1.47", "116 Ga2Zn 116 0.7 3.04 1.88", "117 Zn4 117 1.2 0.72 0.21", "118 Ga2Zn 118 1.0 2.02 2.00", "119 Ga2Zn 119 1.4 1.30 1.13", "120 Zn4 120 0.6 1.71 1.06", "121 Zn4 121 1.2 1.16 1.13", "122 Ga2Zn2 86 2.3 0.18 0.22", "123 GaZn3 123 1.1 2.05 2.03", "124 GaZn2 124 0.9 1.57 1.30", "125 Zn4 125 0.7 1.43 1.43", "126 GaZn2 126 0.6 2.27 1.89", "127 Zn4 127 1.4 0.57 0.46", "128 Zn4 128 0.9 0.60 0.60", "129 Zn4 129 0.9 1.53 1.52", "130 GaZn3 130 0.7 2.15 1.91", "131 Zn4 131 0.9 1.82 1.66", "132 Zn3 132 0.5 2.42 1.46", "133 Zn4 133 0.6 2.52 2.52", "134 Zn4 134 0.7 0.95 0.95", "135 GaZn2 135 0.7 2.07 2.07", "136 Zn4 136 0.6 2.07 2.07", "137 Zn4 137 1.2 1.61 1.56", "138 Zn4 138 0.8 1.22 1.08", "139 Zn4 139 0.7 0.45 0.35", "140 GaZn2 140 1.5 0.85 0.35", "141 GaZn2 141 0.9 1.03 0.32", "142 Zn4 142 0.9 1.29 0.85", "143 Zn4 143 0.8 2.44 2.44", "144 GaZn3 144 0.9 2.06 2.06", "145 Zn4 145 0.8 1.65 1.65", "146 Zn4 146 1.3 0.62 0.00", "147 GaZn3 147 0.8 1.84 1.41", "148 GaZn2 148 0.9 1.15 1.13", "149 GaZn2 149 1.2 1.80 1.79"], "after_a_plain_relaxation": {"mean_eV": 1.5, "standard_deviation_eV": 0.6, "mean_by_metals_eV": {"Zn4": "1.32 at 38 sites", "GaZn3": "1.59 at 13 sites", "GaZn2": "1.63 at 15 sites", "Ga2Zn": "2.17 at 8 sites"}}}, "cell's_gap_eV": {"r²SCAN": 1.33, "HSE06": 2.53, "DD-PBE0": 3.6, "HISS": 3.41, "HSE06, relaxed": 2.57}, "lowest_at_charge_+2": [{"site": "O 146 (Zn4)", "its_metals_in_the_perfect_film_(and_how_many_O_each_has)": "Zn at 1.89 Å (3 O), Zn at 1.93 Å (4 O), Zn at 2.01 Å (4 O), Zn at 2.18 Å (5 O)", "film's_change": {"furthest_move": "O by 1.29 Å", "move_over_0.5_Å": "6 O and 7 Zn", "bonds_broken": "7 Zn–O", "bonds_made": "6 Zn–O"}, "atoms_within_3.5_Å_xyz": "O -0.16 1.06 -1.56; Zn -0.11 2.02 0.10; Zn -0.84 -1.10 -1.64; Zn 1.64 0.26 -1.69; O 1.11 -1.64 -1.44; Zn -0.24 -1.11 2.33; O -1.61 -2.09 -0.13; O -1.51 2.40 1.34; O -2.05 -0.51 2.41; Zn 1.75 -2.68 0.23; O 1.41 2.68 1.07; Zn -3.00 -1.14 0.70; O 3.13 0.87 -0.47; O 0.79 0.20 3.25; O 0.39 -2.83 1.77", "formation_energy_eV": {"r²SCAN": 2.8, "HSE06": 3.09, "DD-PBE0": 4.06, "HISS": 4.05, "HSE06, relaxed": 3.16}}, {"site": "O 86 (Zn4)", "its_metals_in_the_perfect_film_(and_how_many_O_each_has)": "Zn at 1.91 Å (4 O), Zn at 1.98 Å (4 O), Zn at 1.98 Å (4 O), Zn at 2.04 Å (4 O)", "film's_change": {"furthest_move": "Zn by 1.77 Å", "move_over_0.5_Å": "6 Zn and 3 O", "bonds_broken": "4 Zn–O", "bonds_made": "7 Zn–O"}, "atoms_within_3.5_Å_xyz": "Zn 1.57 0.78 -0.93; O 1.04 1.60 0.79; Zn -0.43 -2.16 0.26; O 0.29 0.28 -2.56; Zn -1.33 1.22 -2.07; O -1.58 2.35 -0.55; O -1.31 -2.15 -1.44; Ga -0.22 2.90 0.53; O 2.74 -0.78 -0.94; O 1.17 -2.47 1.31; O -1.68 1.02 2.33; Zn -0.39 -1.43 -3.07", "formation_energy_eV": {"r²SCAN": 2.87, "HSE06": 3.29, "DD-PBE0": 4.3, "HISS": 4.54, "HSE06, relaxed": 3.36}}], "lowest_at_charge_0,_from_198_starts": [{"site": "O 90 (GaZn2)", "trapped_electrons": {"of_the_highest_filled_level": "Zn with 3 O has 14% (and gains 0.51 e), Ga with 3 O has 14% (and gains 0.70 e)", "closest_of_those_metals": "Zn–Ga at 2.42 Å, against 3.46 in the perfect film"}, "film's_change": {"furthest_move": "Zn by 1.07 Å", "move_over_0.5_Å": "1 Zn and 1 O", "bonds_broken": "1 Zn–O"}, "atoms_within_3.5_Å_xyz": "Zn 0.80 -0.36 -0.86; Ga -1.36 -0.67 0.21; Zn -0.53 1.97 0.86; O 2.24 0.92 -0.63; O -1.82 0.37 1.81; O 0.19 1.23 -2.67; Ga 1.37 2.17 -1.63; O -2.87 -0.51 -0.98; O -1.75 -2.38 0.87; O 0.55 1.85 2.40; O 1.55 -1.21 -2.44; O -1.98 2.50 -0.26; O 0.69 3.26 -0.30; Zn 1.89 0.57 2.88", "formation_energy_eV": {"r²SCAN": 3.0, "HSE06": 2.86, "DD-PBE0": 2.92, "HISS": 3.22, "HSE06, relaxed": 2.88}}, {"site": "O 103 (Zn4)", "trapped_electrons": {"of_the_highest_filled_level": "Zn with 3 O has 12% (and gains 0.45 e), Zn with 3 O has 11% (and gains 0.39 e), Zn with 3 O has 10% (and gains 0.38 e)", "closest_of_those_metals": "Zn–Zn at 2.48 Å, against 3.07 in the perfect film"}, "film's_change": {"furthest_move": "Zn by 0.62 Å", "move_over_0.5_Å": "1 Zn", "bonds_broken": "1 Zn–O"}, "atoms_within_3.5_Å_xyz": "Zn 0.59 -1.42 0.38; Zn 0.78 0.67 -1.23; Zn 0.42 1.03 1.20; Zn -1.68 -0.97 -1.25; O -0.37 -0.26 -2.59; O -1.49 1.74 1.45; O -0.85 -2.69 -0.91; O -0.20 -2.33 1.90; O 2.49 -0.26 -1.86; O -3.04 -0.87 0.31; O 1.04 2.95 0.88; O 0.37 0.69 3.16; O 2.32 -2.36 0.33; Zn -3.10 0.90 0.94; O 1.36 2.26 -2.21", "formation_energy_eV": {"r²SCAN": 3.16, "HSE06": 3.04, "DD-PBE0": 3.13, "HISS": 3.45, "HSE06, relaxed": 3.05}}], "level_(+2/0)_from_the_conduction_edge_eV": {"r²SCAN": 0.1, "HSE06": -0.12, "DD-PBE0": -0.57, "HISS": -0.42, "HSE06, relaxed": -0.14}, "methods_agree_on_its_sign": false, "notes": ["The defect was undone at 56 minima of charge +2, and gains of up to 0.46 eV were added back at 35 of all 498."], "run_times": ["rough r²SCAN relaxations of a search, in our DFT code, 72 runs (149 to 150 atoms): 7 to 38 s each on one H200.", "rough r²SCAN relaxations of a search, in our DFT code (149 atoms): 26 s on one H100.", "relaxations with a learned potential, and not DFT, 2 runs (149 atoms): 50 to 66 s each on one shared H100.", "anneals by molecular dynamics, and relaxations with a learned potential, and not DFT, 2 runs (149 atoms): 214 to 278 s each on one shared H100.", "r²SCAN single points at the search's sites, with the search for lower states, in our DFT code, 6 runs (149 atoms): 1,066 to 2,474 s each on 8 vCPUs (AMD EPYC).", "rough r²SCAN relaxations of a search, in our DFT code, 25 runs (149 atoms): 337 to 3,345 s each on 4 vCPUs (AMD EPYC, Intel Xeon).", "r²SCAN relaxation and single point, in our DFT code, 7 runs (149 atoms): 128 to 438 s each on 8 vCPUs (AMD EPYC, Intel Xeon).", "single points in HSE06, DD-PBE0, HISS, with the search for lower states, in our DFT code, 20 runs (149 atoms): 36 to 60 s each on one H100.", "HSE06 relaxation and single point, in our DFT code, 7 runs (149 atoms): 20 to 30 s each on one H100.", "r²SCAN relaxation and single point, in our DFT code (150 atoms): 11 s on one H200.", "single points in HSE06, DD-PBE0, HISS, with the search for lower states, in our DFT code (150 atoms): 37 s on one H200.", "HSE06 relaxation and single point, in our DFT code (150 atoms): 18 s on one H200.", "single points in r²SCAN, HSE06, DD-PBE0, HISS, with the search for lower states, in our DFT code (150 atoms): 104 s on one H200.", "single points in HSE06, with the search for lower states, in our DFT code (150 atoms): 29 s on one H200.", "the whole cell's rough r²SCAN force constants, by finite differences, in our DFT code, 11 runs (149 atoms): 98 to 141 s each on one H100.", "the whole cell's rough r²SCAN force constants, by finite differences, in our DFT code, 7 runs (149 atoms): 4,503 to 15,056 s each on 4 vCPUs (AMD EPYC, Intel Xeon).", "r²SCAN saddle search and single point, in our DFT code, 13 runs (149 atoms): 164 to 611 s each on 8 vCPUs (AMD EPYC, Intel Xeon).", "HSE06 saddle search and single point, in our DFT code, 13 runs (149 atoms): 23 to 39 s each on one H100.", "the molecule O₂ in each method, in our DFT code (2 atoms): 270 s on 8 vCPUs (AMD EPYC)."]}